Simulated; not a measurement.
{"material": "amorphous Mo₆₇Si₃₃", "nominal_atomic_percent": {"Mo": 67.0, "Si": 33.0}, "how_its_cells_were_made": "The learned potential PET-MAD-S 1.6 cooled 6 melts of about 100 atoms (starting temperature 2400 to 2900 K) at 26 to 32 K/ps, with its pressure corrected to DFT's, to 45% of their starting temperature, and then to 300 K in a few ps. VASP, in r²SCAN at one k-point, without spin, then relaxed each glass's atoms and volume at 0 K. So fast a quench leaves more disorder than a real glass has, and the composition may really crystallise or unmix.", "cell": "Number 1 of 6. One cell's values scatter about the glass's.", "atoms_in_the_cell": {"Mo": 67, "Si": 33}, "structure": {"method": "A learned potential's quench, relaxed in r²SCAN by VASP.", "cubic_cell_side_angstrom": 11.423, "positions_angstrom": {"Mo": [[5.62, 4.1, 7.84], [9.69, 5.6, 6.18], [5.11, 6.84, 2.34], [3.43, 4.64, 1.44], [7.1, 3.22, 0.52], [2.74, 9.8, 9.97], [0.78, 2.79, 3.58], [5.92, 0.0, 5.94], [5.56, 4.27, 3.06], [6.13, 6.74, 4.69], [6.85, 5.67, 9.89], [10.32, 1.01, 4.2], [11.25, 7.39, 9.83], [2.93, 5.04, 4.26], [10.95, 6.48, 1.0], [6.31, 0.78, 11.42], [10.68, 8.4, 7.05], [5.98, 1.31, 2.94], [5.24, 9.89, 10.81], [8.26, 8.41, 5.11], [1.2, 0.09, 2.6], [1.5, 7.16, 5.55], [7.91, 5.77, 1.29], [10.87, 1.29, 1.0], [8.24, 10.18, 0.31], [0.26, 0.82, 9.72], [7.12, 11.14, 8.96], [3.85, 1.97, 7.75], [3.26, 2.28, 3.13], [9.87, 3.72, 1.68], [2.18, 6.76, 2.29], [5.4, 9.55, 3.91], [6.91, 6.36, 7.19], [4.22, 3.89, 10.27], [6.06, 8.95, 6.78], [8.4, 1.15, 1.96], [5.16, 2.35, 5.3], [3.82, 11.31, 1.62], [0.92, 2.12, 7.19], [8.02, 10.51, 3.6], [3.73, 0.98, 10.24], [9.54, 8.25, 2.27], [7.47, 4.08, 5.47], [1.72, 0.46, 5.27], [2.08, 7.5, 8.5], [0.57, 4.35, 5.79], [11.26, 9.63, 0.03], [2.1, 2.39, 0.53], [8.52, 5.88, 3.71], [11.06, 11.24, 7.0], [4.07, 6.72, 6.61], [2.47, 4.67, 7.58], [9.02, 1.9, 10.66], [10.85, 9.92, 4.44], [10.9, 3.87, 8.6], [6.91, 8.28, 9.5], [9.35, 4.9, 10.62], [4.06, 7.13, 11.07], [9.71, 2.51, 6.36], [8.59, 10.92, 6.35], [7.21, 1.92, 7.32], [1.73, 5.33, 10.6], [9.2, 6.64, 8.65], [2.41, 9.59, 3.73], [9.46, 9.94, 9.33], [3.57, 9.53, 6.51], [0.01, 5.64, 3.48]], "Si": [[7.18, 8.13, 2.79], [1.24, 9.54, 6.14], [10.47, 7.49, 4.64], [1.94, 2.92, 9.43], [0.28, 6.05, 7.68], [11.32, 3.29, 10.96], [9.01, 7.75, 11.11], [8.34, 4.2, 8.06], [7.79, 3.39, 2.97], [2.68, 2.89, 5.57], [0.56, 8.76, 2.31], [0.51, 9.69, 8.87], [4.19, 5.92, 8.93], [5.61, 5.2, 0.54], [4.65, 2.41, 0.99], [3.77, 8.84, 1.61], [6.49, 7.73, 0.42], [8.31, 8.71, 7.55], [1.67, 11.35, 0.19], [9.91, 3.76, 4.27], [9.44, 1.02, 8.39], [6.22, 10.43, 1.75], [10.13, 10.67, 2.14], [3.71, 7.62, 4.34], [4.7, 10.91, 8.31], [7.81, 1.46, 4.78], [3.96, 0.13, 4.28], [2.21, 11.38, 7.91], [4.5, 8.35, 8.71], [0.96, 4.44, 1.54], [1.68, 7.85, 0.01], [5.04, 4.76, 5.55], [6.07, 2.26, 9.51]]}}, "density": {"method": "The volume that VASP's r²SCAN gave after the learned potential's quench.", "known_error": "Against 31 measured amorphous metals it was 3% high on average, and its root-mean-square error in a change was 9%.", "g_per_cm3": 8.19}, "resistivity": {"method": "Calculated by the Kubo–Greenwood formula, in r²SCAN without spin, by our plane-wave PAW DFT code, at 500 eV on a shifted 3×3×3 mesh. The formula's delta function is broadened to a half-width of 0.1 eV at 1/e of its height. The conductivity is averaged over the axes. The structure is VASP's relaxed one, with no thermal motion, so the temperature enters only by the Fermi function. Spin–orbit coupling, localisation beyond the cell, and a real sample's impurities, voids and surfaces are left out.", "known_error": "It narrowly missed our bar on 93 measured amorphous metals with under 40% of Mn, Fe and Co. It was about 10% low on average, and the root-mean-square error of the logarithm was 26% (32% among films), against 53% for one constant. By a split made afterwards, the 71 that are based on transition metals give 21% against 28%, with 83% of clearly different pairs in the right order, where our bar is 85%. All ten that measure over 300 µΩ cm came out at 0.4 to 0.7 of that. Only one of the 93 held nitrogen, and none was a boride or phosphide of an early transition metal.", "cautions": ["Some of these results are doubtful; see the notes after them."], "at_300_k_microohm_cm": 157.0, "at_other_broadenings_microohm_cm": {"0.05 eV": 172.0, "0.2 eV": 148.0, "0.4 eV": 144.0}, "notes_on_the_results": {"cautions": ["In this cell, the program found no broadening at which the conductivity is level at 300 K.", "Among the checked alloys that were calculated at 100 to 200 µΩ cm, one constant did as well as this method (22%), so a small difference from another such alloy may not be real."]}}, "density_of_states": {"method": "Our sums over the same levels, in r²SCAN without spin, by our plane-wave PAW DFT code, each broadened by exp(−x²/s²) with s = 0.15 eV, and counting both spins.", "known_error": "It wasn't checked against measurements. A measured Sommerfeld coefficient is larger than the bare one, by the electrons' coupling to vibrations and spins.", "at_the_fermi_level_per_ev_and_atom": 0.63}, "run_times": ["r²SCAN ground state and Kubo–Greenwood sums in our DFT code (100 atoms): 171 s on 16 vCPUs (AMD EPYC)."]}